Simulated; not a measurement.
{"formula": "NiCu8Au2", "space_group": "C2/m", "property": "relaxed structure and formation energy", "method": {"name": "r²SCAN", "program": "dft", "known_error": "On alloys and other crystals with few anions or none in our tests, it missed measured formation enthalpies by 0.05 eV per atom and volumes by 1.5% on average. Its competing phases and elements may have used any of our builds. Put on one zero, their energies agreed within 0.13 meV per atom in nine of ten, but about one magnetic run in fifty ended in another state."}, "notes": ["A learned potential took the relaxation's first steps, and DFT finished it. No distortion of lower symmetry was looked for, except any that an order of spins or orbitals brings, so the crystal may be unstable against one.", "The values with spin–orbit coupling rest on a further run, with no atom moved. All the others leave it out.", "The hull is built from a list of measured and predicted phases of these elements, in the same method. Most of those were relaxed by a learned potential and then loosely by DFT, which in a few left the potential's cell as it was.", "In our tests the cohesive energies of 22 transition metals missed by 0.4 eV per atom on average, and a compound carries its elements' errors in proportion.", "The states at the Fermi level are averaged over about 0.1 eV.", "A label such as Cu1 counts that element's sites, in the structure's order.", "The formation energy is relative to ferromagnetic fcc Ni, fcc Cu and fcc Au.", "Our list of phases has no other structure of this formula, so none was compared."], "structure": {"cell": {"a": 13.313, "b": 3.689, "c": 5.851, "beta": 106.28}, "sites": [["Ni", "2a", 0, 0, 0], ["Cu", "4i", 0.0834, 0, 0.4435], ["Cu", "4i", 0.1703, 0, 0.9055], ["Cu", "4i", 0.3712, 0, 0.8335], ["Cu", "4i", 0.4609, 0, 0.2703], ["Au", "4i", 0.276, 0, 0.3486]], "relaxed_in": "r²SCAN", "before_relaxation": {"source": "a calculated one from the Alexandria database", "space_group": "C2/m", "cell": {"a": 13.573, "b": 3.685, "c": 5.974, "beta": 106.1}, "sites": [["Ni", "2a", 0, 0, 0], ["Cu", "4i", 0.0836, 0, 0.4441], ["Cu", "4i", 0.1709, 0, 0.9077], ["Cu", "4i", 0.3716, 0, 0.8323], ["Cu", "4i", 0.4603, 0, 0.2699], ["Au", "4i", 0.2757, 0, 0.3483]]}}, "values": {"formation_energy_eV_per_atom": 0.008, "energy_above_hull_meV_per_atom": 38, "cohesive_energy_eV_per_atom": 3.87, "band_gap_eV": 0.0, "states_at_fermi_level_per_eV_per_atom": 0.34, "unenhanced_sommerfeld_coefficient_mJ_per_K2_per_mol_of_atoms": 0.81, "density_g_per_cm3": 11.57, "volume_Å3_per_atom": 12.54, "magnetic_order": "none", "formation_energy_with_spin_orbit_eV_per_atom": 0.001, "band_gap_with_spin_orbit_eV": 0.0, "states_at_fermi_level_with_spin_orbit_per_eV_per_atom": 0.35, "dimensions_of_bonding": 3, "is_polar": false, "nearest_neighbours_Å": {"Cu–Cu": 2.47, "Ni–Cu": 2.48, "Cu–Au": 2.58}, "neighbours": {"Ni": "12 Cu (2 at 2.48, 6 at 2.52 and 4 at 2.58 Å) [cuboctahedron]", "Cu1": "8 Cu at 2.48 to 2.67 Å, 1 Ni at 2.52 Å and 3 Au (2 at 2.67 and 1 at 2.77 Å) [cuboctahedron]", "Cu2": "1 Ni at 2.48 Å, 8 Cu at 2.55 to 2.82 Å and 3 Au (1 at 2.58 and 2 at 2.59 Å) [cuboctahedron]", "Cu3": "7 Cu at 2.47 to 2.82 Å, 2 Ni at 2.52 Å and 3 Au (2 at 2.68 and 1 at 2.76 Å) [cuboctahedron]", "Cu4": "9 Cu at 2.47 to 2.67 Å, 2 Ni at 2.58 Å and 1 Au at 2.63 Å [cuboctahedron]", "Au": "10 Cu at 2.58 to 2.77 Å and 2 Au at 2.78 Å [cuboctahedron]"}, "shortest_distances_of_other_pairs_Å": {"Ni–Au": 3.67, "Ni–Ni": 3.69}, "lowest_mixture_of_other_formulas": [{"formula": "Cu3Au", "space_group": "Pm-3m", "share_of_atoms": 0.727, "formation_energy_eV_per_atom": -0.041, "structure_is_from": "the Materials Project"}, {"formula": "Cu", "share_of_atoms": 0.182}, {"formula": "Ni", "share_of_atoms": 0.091}], "energy_above_that_mixture_meV_per_atom": 38}, "notes_on_the_results": {"notes": ["No lower state came from starting with parallel or opposed spins."]}, "run_times": {"relaxation_and_ground_state": ["The learned potential PET-OMat, first guess at the structure, which DFT may not use (11 atoms): 9 s on 4 vCPUs (AMD EPYC).", "r²SCAN single point, 4 runs (11 atoms): from 19 s (240 k-points, light settings) to 23 s (72 k-points, spin-polarised) on 4 vCPUs (AMD EPYC), summing to 83 s.", "r²SCAN single point, 8 runs: from 11 s (11 atoms, 240 k-points, spin-polarised, light settings) to 50 s (22 atoms, 120 k-points, spin-polarised, light settings) on 16 vCPUs (AMD EPYC), summing to 3.5 min.", "r²SCAN relaxation, 2 runs (11 atoms, 5 steps): 20 s (336 k-points) and 35 s (756 k-points) on 16 vCPUs (AMD EPYC).", "r²SCAN single point with band energies (11 atoms, 360 k-points, bands at 463 k-points): 38 s on 16 vCPUs (Intel Xeon).", "r²SCAN single point with density of states (11 atoms, 135 k-points, 1,080-point k-mesh for the density of states): 19 s on 16 vCPUs (AMD EPYC).", "r²SCAN+SOC single point with density of states (11 atoms, 135 k-points, 1,080-point k-mesh for the density of states): 62 s on 16 vCPUs (AMD EPYC).", "Together these used 1.8 vCPU-hours."]}}